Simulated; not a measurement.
{"formula": "Cs4U2V2O13", "space_group": "Pmmn", "property": "refractive index and optical absorption", "method": {"name": "r²SCAN with spin–orbit coupling, by independent particles, with the shift that would give HSE06's gap without the coupling, and without excitons, local fields or phonons", "program": "dft", "known_error": "In our tests it missed 15 measured gaps of compounds of Tl, Pb or Bi by 0.4 eV on average, mostly too low, and eight refractive indices were 4% too high."}, "notes": ["Each transition is smeared by 0.1 eV, which limits how well an onset is placed.", "The onsets share the error of HSE06's gap.", "The remaining notes are on the crystal's structure and ground state.", "Where empty 5f levels set the gap, that in r²SCAN can be far narrower than a hybrid functional's, and we haven't tested it against measurement.", "With spin–orbit coupling a gap in r²SCAN is usually too narrow, so it needn't be nearer the real one than the gap without."], "caution": "Some of these results are doubtful; see the notes after them.", "values": {"refractive_index_at_long_wavelengths": 1.86, "electronic_permittivity": 3.45, "refractive_index_at_589_nm": 1.9, "refractive_index_at_589_nm_by_polarisation": {"along a": 1.92, "along b": 1.87, "along c": 1.91}, "birefringence_at_long_wavelengths": 0.046, "birefringence_at_589_nm": 0.056, "abbe_number": 27, "onset_of_direct_absorption_at_1_per_μm_eV": 3.79, "onset_above_band_gap_eV": 0.36, "onset_of_direct_absorption_at_10_per_μm_eV": 4.73, "direct_absorption_at_589_nm_per_μm": 0, "efficiency_of_an_ideal_solar_cell_0.5_μm_thick_by_direct_absorption_percent": 0.4}, "structure": {"origin_choice": 2, "cell": {"a": 8.449, "b": 13.66, "c": 7.189}, "sites": [["Cs", "2a", 0.25, 0.25, 0.2309], ["Cs", "2b", 0.25, 0.75, 0.8708], ["Cs", "4e", 0.25, 0.5542, 0.4877], ["U", "4c", 0, 0, 0], ["V", "4f", 0.0413, 0.25, 0.7148], ["O", "2a", 0.25, 0.25, 0.6688], ["O", "4e", 0.25, 0.5116, 0.9548], ["O", "4f", 0.5516, 0.25, 0.5142], ["O", "8g", -0.011, 0.1481, 0.8386], ["O", "8g", 0.0322, 0.0677, 0.2204]], "relaxed_in": "r²SCAN", "starting_structure": "a measured one from the Crystallography Open Database"}, "ground_state": {"method": "r²SCAN", "program": "dft", "energy_above_hull_meV_per_atom": 0, "magnetic_order": "none"}, "notes_on_the_results": {"notes": ["Every transition is moved up by 1.54 eV, which without the coupling would make the least direct gap 3.96 eV, as in HSE06. The coupling narrows r²SCAN's least direct gap by 0.53 eV, to 1.89 eV, which the shift makes 3.43 eV. It narrows r²SCAN's band gap by 0.53 eV, and the same change turns the 3.96 eV in HSE06 into 3.43 eV.", "Direct absorption that is under 1 per μm, but can still matter in a thick piece, begins at the least direct gap of 3.43 eV.", "Some polarisation reaches 1 per μm at 3.72 eV, and at 4.41 eV all of them do, a spread of 0.69 eV. By axis, it is first reached at 3.72 eV along a, 4.12 eV along b and 4.41 eV along c.", "Up to 10 eV, the mean ε₂, smoothed by 0.1 eV, has peaks of 0.53 at 4.3 eV and 3.0 at 6.8 eV.", "Without the coupling, by the same functional and shift, absorption would reach 1 per μm at 4.27 eV, which is 0.31 eV above its band gap of 3.96 eV; the spread between polarisations would be 0.18 eV; the index at 589 nm would be 1.90; the Abbe number would be 27.3; a film's efficiency would be 0.0%.", "With an empty 5f shell, the real absorption can begin far under HSE06's gap. UO₃'s begins about 1 eV under it (Wei et al., Chem. Sci. 16, 6744, 2025), and uranyl salts absorb from 2.5 eV (Skrodzki et al., Sci. Rep. 8, 11629, 2018), though our HSE06 gives UO₂F₂ a gap of 5.0 eV. r²SCAN misplaces the f levels of uranium, so the transitions from or to them are unreliable.", "A uranyl group also absorbs light from about 2.5 eV (Skrodzki et al., 2018, Sci. Rep. 8, 11629), by an excitation within the group, which a band gap leaves out.", "The remaining notes are on the crystal's structure and ground state.", "The ground state's band edges weren't searched for again with spin–orbit coupling, so its gap with that may be too wide."]}, "run_times": {"this_property": ["r²SCAN single point (42 atoms, 18 k-points): 34 s on 4 vCPUs (AMD EPYC).", "HSE06 single point with band energies (42 atoms, 12 k-points, bands at 7 k-points): 7.5 min on 32 vCPUs (AMD EPYC).", "r²SCAN+SOC single point with band energies (42 atoms, 18 k-points, with a search for the band edges over many further k-points): 64 s on 16 vCPUs (AMD EPYC).", "r²SCAN+SOC single point with independent-particle optics (42 atoms, 32 k-points, 256-point k-mesh for the optics, 454 empty bands): 2.1 h on 32 vCPUs (AMD EPYC).", "r²SCAN single point with independent-particle optics, 2 runs (42 atoms, 395 bands): 96 s (24 k-points, 12-point k-mesh for the optics, k·p interpolation between the k-points) and 2.8 min (32 k-points, 256-point k-mesh for the optics) on 16 vCPUs (AMD EPYC).", "Together these used 73 vCPU-hours."]}}